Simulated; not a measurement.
{"formula": "C18H14N2", "space_group": "Pc", "property": "orbital make-up of the electronic states", "method": {"name": "r²SCAN+rVV10, with Löwdin's projections of the states", "program": "our DFT code", "known_error": "In our tests on 61 crystals, our DFT code and VASP agreed within 0.05 eV on a centre and 1 point on a share nine times in ten, but another choice of orbitals often changes a share by 10 to 60% of itself, and typically moves a centre by 0.1 eV, or by 0.3 for an early metal's d and 0.7 for a metal's p."}, "notes": ["Our DFT code projects the states on free atoms' orbitals, made orthogonal by Löwdin's method, and our own script averages over energy, so counts and shares are approximate.", "A shell's centre is the mean energy of the middle 80% of its filled states, over all its element's atoms, and its marks are the means around their 10% and 90% points. Its count includes its share of the bonds, so a formally empty shell has one too.", "Energies are from the valence-band top, and states are counted down to −12 eV. A shell may have gaps between its marks, so its centre is a mean and needn't be a level. Weight in a distant band can pull a mark far out, and the centre too.", "The shares of the highest filled and the lowest empty state are means over any states that are degenerate with them. Those within 0.3 eV can differ, since a flatter band nearby can outweigh that state.", "The rest of the states lies in shells that aren't named, such as most elements' outer s, or in no orbital, as between the atoms.", "The remaining notes are on the crystal's structure and ground state.", "In a crystal of molecules, the gap in r²SCAN+rVV10 was typically 35 to 45% narrower than by G₀W₀ in our tests."], "caution": "Some of these results are doubtful; see the notes after them.", "structure": {"cell": {"a": 8.033, "b": 9.118, "c": 9.505, "beta": 110.5}, "sites": [["C", "2a", 0, 0.0167, 0], ["C", "2a", 0.0643, 0.3856, 0.9309], ["C", "2a", 0.1061, 0.149, 0.07], ["C", "2a", 0.1071, 0.4881, 0.838], ["C", "2a", 0.146, 0.2508, 0.9617], ["C", "2a", 0.2293, 0.4531, 0.7726], ["C", "2a", 0.2724, 0.2115, 0.8942], ["C", "2a", 0.3123, 0.3139, 0.7966], ["C", "2a", 0.359, 0.0739, 0.9185], ["C", "2a", 0.4352, 0.2739, 0.7269], ["C", "2a", 0.4786, 0.0387, 0.85], ["C", "2a", 0.5175, 0.1395, 0.7533], ["C", "2a", 0.6528, 0.3466, 0.2406], ["C", "2a", 0.6668, 0.3918, 0.3855], ["C", "2a", 0.7414, 0.2232, 0.2174], ["C", "2a", 0.7677, 0.3139, 0.5124], ["C", "2a", 0.8445, 0.1444, 0.3437], ["C", "2a", 0.8542, 0.1895, 0.4887], ["H", "2a", 0.0336, 0.2089, 0.1303], ["H", "2a", 0.0421, 0.4058, 0.3193], ["H", "2a", 0.2294, 0.112, 0.1567], ["H", "2a", 0.2638, 0.4691, 0.201], ["H", "2a", 0.3299, -0.0057, 0.9912], ["H", "2a", 0.4621, 0.3513, 0.6507], ["H", "2a", 0.5422, 0.0679, 0.3694], ["H", "2a", 0.5695, 0.4084, 0.1441], ["H", "2a", 0.6119, 0.1098, 0.6999], ["H", "2a", 0.597, 0.4896, 0.3986], ["H", "2a", 0.7264, 0.1875, 0.1047], ["H", "2a", 0.7786, 0.3486, 0.6245], ["H", "2a", 0.9653, 0.0664, 0.6963], ["H", "2a", 0.9676, 0.4156, 0.9821], ["N", "2a", 0.9391, 0.0154, 0.3554], ["N", "2a", 0.9549, 0.0847, 0.585]], "relaxed_in": "r²SCAN+rVV10", "starting_structure": "a measured one from the Crystallography Open Database"}, "values": {"filled_shells": {"C 2p": {"electrons_per_atom": 2.8, "centre_eV": -4.74, "lower_mark_eV": -9.3, "upper_mark_eV": -0.9}, "H 1s": {"electrons_per_atom": 0.7, "centre_eV": -5.82, "lower_mark_eV": -9.8, "upper_mark_eV": -3.1}, "N 2p": {"electrons_per_atom": 3.7, "centre_eV": -4.89, "lower_mark_eV": -10.1, "upper_mark_eV": -1.0}}, "shares_within_0.3_eV_of_the_valence_band_top_percent": {"C 2p": 95, "N 2p": 3, "H 1s": 1, "the rest": 1}, "shares_within_0.3_eV_of_the_conduction_band_bottom_percent": {"C 2p": 94, "H 1s": 1, "the rest": 5}, "shares_of_the_highest_filled_state_percent": {"C 2p": 94, "N 2p": 5, "the rest": 1}, "shares_of_the_lowest_empty_state_percent": {"C 2p": 94, "H 1s": 1, "the rest": 5}}, "ground_state": {"method": "r²SCAN+rVV10", "program": "our DFT code", "energy_above_hull_meV_per_atom": 149, "magnetic_order": "none"}, "notes_on_the_results": {"notes": ["What a shell has below the lowest energy that is counted, as in the 2s bands of N, O and F, is left out, so its count can be short. That limit may run through a band here, so the marks and centres of N 2p may depend on it.", "The remaining notes are on the crystal's structure and ground state.", "Its volume ends 6% smaller than in the measured structure from which it began. The calculation leaves out thermal and zero-point expansion."]}, "run_times": {"this_property": ["Our DFT code, r²SCAN+rVV10 single point with density of states (68 atoms, 36 k-points, 336-point k-mesh for the density of states): 6.8 min on 16 vCPUs (Intel Xeon)."]}}